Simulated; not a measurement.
{"formula": "Ca2Ir2Sn3", "space_group": "C2/m", "property": "orbital make-up of the electronic states", "method": {"name": "r²SCAN, with Löwdin's projections of the states", "program": "our DFT code", "known_error": "In our tests on 61 crystals, our DFT code and VASP agreed within 0.05 eV on a centre and 1 point on a share nine times in ten, but another choice of orbitals often changes a share by 10 to 60% of itself, and typically moves a centre by 0.1 eV, or by 0.3 for an early metal's d and 0.7 for a metal's p."}, "notes": ["Our DFT code projects the states on free atoms' orbitals, made orthogonal by Löwdin's method, and our own script averages over energy, so counts and shares are approximate.", "A shell's centre is the mean energy of the middle 80% of its filled states, over all its element's atoms, and its marks are the means around their 10% and 90% points. Its count includes its share of the bonds, so a formally empty shell has one too.", "Energies are from the Fermi level, and states are counted down to −12 eV, or −17 for Sn 5s and Sn 5p. A shell may have gaps between its marks, so its centre is a mean and needn't be a level. Weight in a distant band can pull a mark far out, and the centre too.", "Densities of states are of both spins, and are converged to about 5%, except beside narrow peaks and in dips. Those at the Fermi level are averaged over about 0.1 eV, so beside a steep edge they take in its tail.", "The rest of the states lies in shells that aren't named, such as most elements' outer s, or in no orbital, as between the atoms. Most metals' empty p shells aren't projected on, so their neighbours' counts and shares take in part of that weight.", "The empty d shell of Ca is projected on for the shares, and not for the counts.", "The d shell of Ca is wide enough to take in part of the neighbours' states, so its weight at the Fermi level can be too high.", "These states are calculated without spin–orbit coupling, which would split Ir 5d and Sn 5p."], "values": {"filled_shells": {"Ir 5d": {"electrons_per_atom": 8.4, "centre_eV": -2.67, "lower_mark_eV": -4.6, "upper_mark_eV": -1.3}, "Sn 5s": {"electrons_per_atom": 1.5, "centre_eV": -7.99, "lower_mark_eV": -10.3, "upper_mark_eV": -2.9}, "Sn 5p": {"electrons_per_atom": 2.9, "centre_eV": -3.55, "lower_mark_eV": -7.1, "upper_mark_eV": -0.9}}, "states_at_the_fermi_level_per_eV_per_atom": 0.36, "mean_states_per_eV_per_atom_in_ranges_from_the_fermi_level": {"−1.5 to 0 eV": 0.45, "−0.3 to 0 eV": 0.35, "0 to 0.3 eV": 0.43, "0 to 1.5 eV": 0.44}, "shares_at_the_fermi_level_percent": {"Sn 5p": 32, "Ir 5d": 28, "Ca 3d": 20, "Sn 5s": 6, "the rest": 14}, "states_at_the_fermi_level_per_eV_per_atom_of_its_element": {"Ca 3d": 0.25, "Ir 5d": 0.35, "Sn 5s": 0.047, "Sn 5p": 0.27}}, "structure": {"cell": {"a": 10.737, "b": 4.322, "c": 7.488, "beta": 115.5}, "sites": [["Ca", "4i", 0.3487, 0, 0.2105], ["Ir", "4i", 0.3714, 0, 0.7874], ["Sn", "2a", 0, 0, 0], ["Sn", "4i", 0.1323, 0, 0.4531]], "relaxed_in": "r²SCAN", "starting_structure": "a calculated one from the Alexandria database"}, "ground_state": {"method": "r²SCAN", "program": "our DFT code", "energy_above_hull_meV_per_atom": 58, "magnetic_order": "none"}, "notes_on_the_results": {"notes": ["Within 1.5 eV of the Fermi level the density of states, per eV and atom and averaged over about 0.1 eV, is highest (0.75) at the lower end of that range. Within 1.5 eV of the Fermi level it is lowest (0.31) at +1.10 eV."]}, "run_times": {"this_property": ["Our DFT code, r²SCAN single point with density of states, 2 runs (7 atoms, 10×10×10 k-mesh, 18×18×18 k-mesh for the density of states): 79 to 86 s each on 16 vCPUs (Intel Xeon).", "Of these, the runs added for the analysis of the shells (methods run: r²SCAN) used 23 vCPU-minutes.", "Of these, the runs added for the analysis of the Fermi level (methods run: r²SCAN) used 21 vCPU-minutes.", "A calculation may also rest on runs that weren't added for it."]}}